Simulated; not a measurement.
{"series": "Ions by the loss of Br from WOₙBr, in the gas", "what_changes": "the number of O ligands, n", "about": "These values are gathered from the members' own records, and the series may have further members that aren't given here. A pair of members is compared in the methods that have both. The methods disagree on it if two put it in opposite orders, each by more than any stated margin, and it's otherwise too close to tell if one is within that margin. Signs are counted likewise. A percentage is null where the mean size is within the margin. Agreement between methods doesn't show that they're right.", "quantities": [{"quantity": "the threshold at 0 K of dissociative attachment, with the electron on what is lost, in eV", "methods_and_checks": ["A threshold is the least energy that an electron has to bring for the parts at rest, with no barrier or resonance calculated, and a negative one means that the step gives out energy. Single points in PySCF, in a triple-zeta basis with diffuse functions (quadruple zeta for CCSD(T)), on ωB97X-D3(BJ) structures, with a shared spin–orbit shift and, unless the value is vertical, zero-point energy. A member may never have been made. Each ion has the lowest form that any start reached. Other isomers weren't searched for, and may lie lower. Thresholds of attachment aren't checked against measurements."], "members": [{"member": "e⁻ + WBr → W + Br⁻", "note": "The quintet of W lies too close to its septet to be sure of its spin.", "ωB97M-V": 0.35, "PBE0-D3(BJ)": 0.32, "r²SCAN-D4": 0.31, "B2GP-PLYP-D3(BJ)": 0.52, "CCSD(T)": 0.27}, {"member": "e⁻ + WOBr → WO + Br⁻", "note": "The methods disagree on the spin of WO: the singlet is lower in r²SCAN-D4, by up to 0.03 eV. The relaxed WO is taken as the triplet in every method.", "ωB97M-V": 0.47, "PBE0-D3(BJ)": 0.83, "r²SCAN-D4": 1.03, "B2GP-PLYP-D3(BJ)": 0.64, "CCSD(T)": 0.46}, {"member": "e⁻ + WO2Br → WO2 + Br⁻", "note": "In ωB97M-V, WO2 is a mixture of spins (⟨S²⟩ is 0.44, against 0.00 for a pure singlet), and no energy is corrected for that.", "ωB97M-V": 0.89, "PBE0-D3(BJ)": 1.0, "r²SCAN-D4": 1.03, "B2GP-PLYP-D3(BJ)": 1.07, "CCSD(T)": 0.86}], "agreement": {"margin": 0.05, "all methods": {"on_each_member's_sign": {"agree": 3, "disagree": 0}, "on_each_pair's_order": {"agree": 2, "disagree": 0, "too_close_to_tell": 1}}, "PBE0-D3(BJ) against ωB97M-V": {"on_each_member's_sign": {"agree": 3, "disagree": 0}, "on_each_pair's_order": {"agree": 3, "disagree": 0}, "mean_difference": 0.147, "mean_absolute_difference_as_percent_of_the_mean_size": 29.2, "mean_absolute_difference_in_changes_between_members_as_percent_of_their_mean_size": 72.2}, "r²SCAN-D4 against ωB97M-V": {"on_each_member's_sign": {"agree": 3, "disagree": 0}, "on_each_pair's_order": {"agree": 2, "disagree": 0, "too_close_to_tell": 1}, "mean_difference": 0.22, "mean_absolute_difference_as_percent_of_the_mean_size": 43.3, "mean_absolute_difference_in_changes_between_members_as_percent_of_their_mean_size": 111.1}, "B2GP-PLYP-D3(BJ) against ωB97M-V": {"on_each_member's_sign": {"agree": 3, "disagree": 0}, "on_each_pair's_order": {"agree": 3, "disagree": 0}, "mean_difference": 0.173, "mean_absolute_difference_as_percent_of_the_mean_size": 30.4, "mean_absolute_difference_in_changes_between_members_as_percent_of_their_mean_size": 1.9}, "CCSD(T) against ωB97M-V": {"on_each_member's_sign": {"agree": 3, "disagree": 0}, "on_each_pair's_order": {"agree": 3, "disagree": 0}, "mean_difference": -0.04, "mean_absolute_difference_as_percent_of_the_mean_size": 7.0, "mean_absolute_difference_in_changes_between_members_as_percent_of_their_mean_size": 13.0}}}, {"quantity": "the threshold at 0 K of dissociative ionisation, in eV", "methods_and_checks": ["A threshold is the least energy that an electron has to bring for the parts at rest, with no barrier or resonance calculated, and a negative one means that the step gives out energy. Single points in PySCF, in a triple-zeta basis with diffuse functions (quadruple zeta for CCSD(T)), on ωB97X-D3(BJ) structures, with a shared spin–orbit shift and, unless the value is vertical, zero-point energy. A member may never have been made. Each ion has the lowest form that any start reached. Other isomers weren't searched for, and may lie lower. The check that follows covers only the members that are marked as within it. On 16 measured thresholds of dissociative ionisation (of halomethanes, three hydrides and three carbonyls), ωB97M-V is off by a mean of 0.25 eV (2.1%), which passes the limit of 3% that was set beforehand, as do its trends."], "members": [{"member": "e⁻ + WBr → W⁺ + Br + 2 e⁻", "note": "The spin–orbit shift, which is only rough for a transition metal's ions, is 0.37 eV for this value.", "ωB97M-V": 11.16, "PBE0-D3(BJ)": 11.4, "r²SCAN-D4": 11.56, "B2GP-PLYP-D3(BJ)": 11.28, "CCSD(T)": 11.17}, {"member": "e⁻ + WOBr → WO⁺ + Br + 2 e⁻", "ωB97M-V": 11.78, "PBE0-D3(BJ)": 11.84, "r²SCAN-D4": 11.94, "B2GP-PLYP-D3(BJ)": 11.76, "CCSD(T)": 11.68}, {"member": "e⁻ + WO2Br → WO2⁺ + Br + 2 e⁻", "ωB97M-V": 12.95, "PBE0-D3(BJ)": 12.98, "r²SCAN-D4": 13.05, "B2GP-PLYP-D3(BJ)": 12.89, "CCSD(T)": 12.8}], "agreement": {"margin": 0.05, "all methods": {"on_each_member's_sign": {"agree": 3, "disagree": 0}, "on_each_pair's_order": {"agree": 3, "disagree": 0}}, "PBE0-D3(BJ) against ωB97M-V": {"on_each_member's_sign": {"agree": 3, "disagree": 0}, "on_each_pair's_order": {"agree": 3, "disagree": 0}, "mean_difference": 0.11, "mean_absolute_difference_as_percent_of_the_mean_size": 0.9, "mean_absolute_difference_in_changes_between_members_as_percent_of_their_mean_size": 11.7}, "r²SCAN-D4 against ωB97M-V": {"on_each_member's_sign": {"agree": 3, "disagree": 0}, "on_each_pair's_order": {"agree": 3, "disagree": 0}, "mean_difference": 0.22, "mean_absolute_difference_as_percent_of_the_mean_size": 1.8, "mean_absolute_difference_in_changes_between_members_as_percent_of_their_mean_size": 16.8}, "B2GP-PLYP-D3(BJ) against ωB97M-V": {"on_each_member's_sign": {"agree": 3, "disagree": 0}, "on_each_pair's_order": {"agree": 3, "disagree": 0}, "mean_difference": 0.0133, "mean_absolute_difference_as_percent_of_the_mean_size": 0.6, "mean_absolute_difference_in_changes_between_members_as_percent_of_their_mean_size": 10.1}, "CCSD(T) against ωB97M-V": {"on_each_member's_sign": {"agree": 3, "disagree": 0}, "on_each_pair's_order": {"agree": 3, "disagree": 0}, "mean_difference": -0.08, "mean_absolute_difference_as_percent_of_the_mean_size": 0.7, "mean_absolute_difference_in_changes_between_members_as_percent_of_their_mean_size": 8.9}}}, {"quantity": "the threshold at 0 K of dissociative attachment, with the electron on what remains, in eV", "methods_and_checks": ["A threshold is the least energy that an electron has to bring for the parts at rest, with no barrier or resonance calculated, and a negative one means that the step gives out energy. Single points in PySCF, in a triple-zeta basis with diffuse functions (quadruple zeta for CCSD(T)), on ωB97X-D3(BJ) structures, with a shared spin–orbit shift and, unless the value is vertical, zero-point energy. A member may never have been made. Each ion has the lowest form that any start reached. Other isomers weren't searched for, and may lie lower. Thresholds of attachment aren't checked against measurements."], "members": [{"member": "e⁻ + WBr → W⁻ + Br", "ωB97M-V": 2.52, "PBE0-D3(BJ)": 2.82, "r²SCAN-D4": 2.95, "B2GP-PLYP-D3(BJ)": 2.74, "CCSD(T)": 2.43}, {"member": "e⁻ + WOBr → WO⁻ + Br", "ωB97M-V": 2.72, "PBE0-D3(BJ)": 3.04, "r²SCAN-D4": 3.19, "B2GP-PLYP-D3(BJ)": 3.04, "CCSD(T)": 2.79}, {"member": "e⁻ + WO2Br → WO2⁻ + Br", "note": "The spin–orbit shift, which is only rough for a transition metal's ions, is 0.36 eV for this value. In the reference determinant of CCSD(T), WO2⁻ is a mixture of spins (⟨S²⟩ is 1.09, against 0.75 for a pure doublet), which makes CCSD(T) and B2GP-PLYP-D3(BJ) less sure.", "ωB97M-V": 1.94, "PBE0-D3(BJ)": 2.17, "r²SCAN-D4": 2.26, "B2GP-PLYP-D3(BJ)": 2.34, "CCSD(T)": 2.05}], "agreement": {"margin": 0.05, "all methods": {"on_each_member's_sign": {"agree": 3, "disagree": 0}, "on_each_pair's_order": {"agree": 3, "disagree": 0}}, "PBE0-D3(BJ) against ωB97M-V": {"on_each_member's_sign": {"agree": 3, "disagree": 0}, "on_each_pair's_order": {"agree": 3, "disagree": 0}, "mean_difference": 0.283, "mean_absolute_difference_as_percent_of_the_mean_size": 11.8, "mean_absolute_difference_in_changes_between_members_as_percent_of_their_mean_size": 11.5}, "r²SCAN-D4 against ωB97M-V": {"on_each_member's_sign": {"agree": 3, "disagree": 0}, "on_each_pair's_order": {"agree": 3, "disagree": 0}, "mean_difference": 0.407, "mean_absolute_difference_as_percent_of_the_mean_size": 17.0, "mean_absolute_difference_in_changes_between_members_as_percent_of_their_mean_size": 19.2}, "B2GP-PLYP-D3(BJ) against ωB97M-V": {"on_each_member's_sign": {"agree": 3, "disagree": 0}, "on_each_pair's_order": {"agree": 3, "disagree": 0}, "mean_difference": 0.313, "mean_absolute_difference_as_percent_of_the_mean_size": 13.1, "mean_absolute_difference_in_changes_between_members_as_percent_of_their_mean_size": 23.1}, "CCSD(T) against ωB97M-V": {"on_each_member's_sign": {"agree": 3, "disagree": 0}, "on_each_pair's_order": {"agree": 3, "disagree": 0}, "mean_difference": 0.03, "mean_absolute_difference_as_percent_of_the_mean_size": 3.8, "mean_absolute_difference_in_changes_between_members_as_percent_of_their_mean_size": 25.6}}}]}